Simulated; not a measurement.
{"case": "O in place of As at the interface of Pt(001) on GaAs(001)", "method": "The results below are calculated by density functional theory, and not measured. Each follows the name of its functional. The learned potential PET-MAD relaxed 64 starting structures. From its lowest, undistorted sites, forms found in other regions and displacements of the best, r²SCAN in our DFT code (PAW, 500 eV, Gaussian smearing of 0.1 eV) relaxed 18 to 0.02 eV/Å on a shifted 3×3 k-mesh, and gave the listed sites' values on 5×5. The slab has a dipole correction. Its two ends are held, at the distance that PET-MAD's relaxation or else the clean cell gave, unless r²SCAN's stress across it was over 0.3 GPa and so reset that. HSE06, also in our DFT code, ran on the whole cell at r²SCAN's structures. Its value is its difference from r²SCAN on 2×2, added to r²SCAN's. Taking that on 2×2 with another shift instead moves the energies and shifts that are given by up to 0.09 eV. For 4 of HSE06's sites our DFT code warned that a state with a gap or unpaired electrons might lie lower, which wasn't pursued. Band edges are the bulk crystal's in the same functional, placed in the cell by the potential at its atoms. For the lower density, only each region's lowest site, and any undistorted rival of a distorted one, were relaxed again by r²SCAN in a wider cell, with spin where they had it and values on 3×3. The meshes leave a change of under about 0.03 eV between the densities unresolved. A site has spin only where a moment is given. Nothing has spin–orbit coupling.", "check_against_measurements": "Too few measurements were found to check this method on compounds: r²SCAN missed 5 measured shifts of the barrier, all but one by hydrogen at an unknown density, by 0.06 eV (root mean square), against 0.14 eV for guessing no change. At contacts on Si and Ge the same method failed its checks of both segregation energies and shifts. No measurement tested a segregation or partition energy at a contact on a compound, which site is lowest, the barriers themselves, or any value in HSE06 or at the lower density.", "numerical_checks": "In 24 cases at contacts, r²SCAN single points in VASP came within 0.08 eV of our DFT code's for one segregation energy each and any shift, and a finer k-mesh moved those by up to 0.04 eV. A longer search found no lower site for that energy but for a form of Se in Si that only a dense sheet can take. A slab thinner by a fifth moved four dopants' energies at one contact by up to 0.07 eV from the semiconductor's interior and 0.13 eV from the metal's.", "limits": "This is one ordered interface at 0 K, with one dopant atom in each cell. It has no steps, dislocations, vacancies, clusters or second phases, which can dominate a real sample, and nothing tests whether so much of the dopant would dissolve.", "interface": "Calculated figures here are r²SCAN's, unless another method is named. Pt (fcc, space group Fm-3m, with a = 3.94 Å before straining) is laid with its (001) face on GaAs(001), and its [1 0 0] direction along the semiconductor's [1 1 0]. The semiconductor has r²SCAN's own lattice, and the contact is strained to fit it, by +1.7% both along that direction and across it. That leaves it under a mean tension of 1.9 GPa, which a relaxed film lacks. That stress lowers a dopant's energy inside the contact by about 0.06 eV for each 5 Å³ that it adds, and does the opposite for one that shrinks the crystal. This orientation was picked because it fits a small cell, and needn't be the one in which a real film grows. The GaAs ends in a plane of 4 Ga. The next plane has 8 Pt, and the one over it 8 Pt. The bonds from the semiconductor to the contact, up to 1.2 times the sum of the covalent radii, are 16 Ga–Pt of 2.54 to 2.59 Å and 2 As–Pt of 2.69 Å. The slab has 30 Å of the semiconductor under 16 Å of the contact. The contact's far face is held on the strained crystal's sites, and is bare. The clean slab is calculated without spin, though r²SCAN would give the contact moments of up to 0.4 μB an atom, which the real metal lacks. Hydrogen closes 6 of the 8 bonds of the semiconductor's far face, and lone pairs fill the rest. The learned potential PET-MAD searched over where each crystal ends and how the two lie, with single atoms of Pt added or removed, and r²SCAN relaxed 10 of its lowest structures. The lowest of those was taken, with chemical potentials in the middle of their range. Short anneals with that potential then found no lower arrangement of the same atoms. The search may have missed a lower structure, and kept only abrupt ones, so any mixing or further reaction of the two crystals is left out. The structure wasn't compared with a measured one.", "definitions": "The segregation energy is that of the cell with O on the lowest site found at the interface, less that with it on the lowest found in one side's interior, both in place of As. It is negative where the dopant prefers the interface, which reaches from about 5.3 Å under the boundary to 3.7 Å over it. The boundary is the height at which GaAs, below, meets Pt. The energies in sites count from that lowest site at the interface. Every cell is neutral and has one dopant, so in an interior too the dopants form a sheet. Its carriers can pass to the other side, 1 to 2 nm away, so that reference isn't a bulk crystal's at a set Fermi level. The shift is the doped cell's barrier for electrons less the clean cell's, from the electrostatic potential at the deep atoms of each side, so that it includes any band bending in the first 1 to 2 nm. The barrier for holes changes by as much the other way. A barrier lies between the Fermi level and a band edge of bulk GaAs, and is negative where the Fermi level is in that band. It wasn't tried in place of Ga or Pt or as an interstitial, where it may lie lower.", "warnings": ["HSE06 had a coarse k-mesh here, on which other contacts' shifts were up to about 0.1 eV off.", "Some of these results are doubtful; see the notes after them."], "dopant_density_in_1e14_per_cm2": 1.56, "segregation_energy_eV": {"from the interior of GaAs": {"r2SCAN": -1.55, "HSE06": -1.63}}, "electron_barrier_shift_eV": {"r2SCAN": -0.22, "HSE06": -0.27}, "lowest_site_at_the_interface": {"relaxed_in": "r2SCAN", "place": "the second atomic layer of GaAs", "sort": "in place of As", "height_over_the_boundary_A": -2.6, "neighbours": "3 Ga at 1.96 to 2.01 Å", "replaces_atom": 101, "moved_off_that_site_A": 0.8}, "barriers_eV": {"r2SCAN": {"clean": {"for electrons": 0.59, "for holes": 0.37}, "doped": {"for electrons": 0.37, "for holes": 0.59}}, "HSE06": {"clean": {"for electrons": 0.84, "for holes": 0.51}, "doped": {"for electrons": 0.57, "for holes": 0.78}}}, "at_a_lower_density_in_r2SCAN": {"dopant_density_in_1e14_per_cm2": 0.78, "segregation_energy_eV": {"from the interior of GaAs": -1.76}, "electron_barrier_shift_eV": -0.11, "neighbours_at_the_interface": "3 Ga at 1.94 to 2.05 Å"}, "sites": [{"relaxed_in": "r2SCAN", "place": "the interior of GaAs", "sort": "in place of As", "height_over_the_boundary_A": -16.6, "neighbours": "3 Ga at 1.98 to 2.03 Å", "replaces_atom": 38, "moved_off_that_site_A": 0.4, "counts_as_the_interface": false, "energy_eV": {"r2SCAN": 1.55, "HSE06": 1.63}, "raises_the_upper_ends_levels_against_the_lowers_by_eV": {"r2SCAN": 0.47}}, {"relaxed_in": "r2SCAN", "place": "the interior of GaAs", "sort": "in place of As", "height_over_the_boundary_A": -16.2, "neighbours": "3 Ga at 1.98 to 2.04 Å", "replaces_atom": 38, "counts_as_the_interface": false, "energy_eV": {"r2SCAN": 1.58}, "raises_the_upper_ends_levels_against_the_lowers_by_eV": {"r2SCAN": 0.53}}, {"relaxed_in": "r2SCAN", "place": "the eighth atomic layer of GaAs", "sort": "in place of As", "height_over_the_boundary_A": -11.0, "neighbours": "3 Ga at 1.98 to 2.02 Å", "replaces_atom": 42, "moved_off_that_site_A": 0.5, "counts_as_the_interface": false, "energy_eV": {"r2SCAN": 1.42}, "raises_the_upper_ends_levels_against_the_lowers_by_eV": {"r2SCAN": 0.51}}, {"relaxed_in": "r2SCAN", "place": "the fourth atomic layer of GaAs", "sort": "in place of As", "height_over_the_boundary_A": -5.5, "neighbours": "3 Ga at 1.96 to 2.00 Å", "replaces_atom": 79, "moved_off_that_site_A": 0.6, "counts_as_the_interface": true, "energy_eV": {"r2SCAN": 0.84, "HSE06": 0.74}, "electron_barrier_shift_eV": {"r2SCAN": -0.38, "HSE06": -0.45}}, {"relaxed_in": "r2SCAN", "place": "the second atomic layer of GaAs", "sort": "in place of As", "height_over_the_boundary_A": -2.7, "neighbours": "3 Ga at 1.97 to 2.01 Å", "replaces_atom": 81, "moved_off_that_site_A": 0.5, "counts_as_the_interface": true, "energy_eV": {"r2SCAN": 0.06, "HSE06": 0.0}, "electron_barrier_shift_eV": {"r2SCAN": -0.25, "HSE06": -0.29}}, {"relaxed_in": "r2SCAN", "place": "the second atomic layer of GaAs", "sort": "in place of As", "height_over_the_boundary_A": -2.6, "neighbours": "3 Ga at 1.96 to 2.01 Å", "replaces_atom": 101, "moved_off_that_site_A": 0.8, "counts_as_the_interface": true, "energy_eV": {"r2SCAN": 0.0, "HSE06": 0.0}, "electron_barrier_shift_eV": {"r2SCAN": -0.22, "HSE06": -0.27}}], "change_in_an_electrons_potential_energy": {"about": "In r²SCAN, with the dopant on that lowest site: the median over the other atoms in slices of 4 Å, against the deep atoms of GaAs.", "height_over_the_boundary_A": [-30, -26, -22, -18, -14, -10, -7, -2, 2, 6, 9, 13, 16], "eV": [0.0, 0.0, 0.0, 0.0, 0.0, 0.0, 0.0, 0.05, 0.21, 0.23, 0.22, 0.22, 0.23]}, "structures": {"about": "Cartesian positions in Å, both relaxed in r²SCAN. The doped one has the lowest site at the interface, and began from PET-MAD's relaxed structure. Atoms count from 1.", "cell": [[8.0141, 0.0, 0.0], [0.0, 8.0141, 0.0], [0.0, 0.0, 60.8403]], "boundary_z": 38.16, "held_atoms": [1, 2, 8, 9, 15, 16, 22, 23, 29, 30, 31, 32, 33, 34, 123, 124, 129, 130, 135, 136, 141, 142, 147, 148, 153, 154, 159, 160, 165, 166], "clean": ["As 1.995 0.055 7.341", "Ga 4.171 4.026 8.948", "As 3.997 6.024 10.361", "Ga 6.001 1.984 11.778", "As 6.001 4.008 13.180", "Ga -0.001 0.003 14.614", "As 8.004 2.006 16.031", "As 1.994 3.874 7.729", "Ga 3.824 0.018 8.948", "As 3.997 2.017 10.360", "Ga 6.001 6.032 11.780", "As 6.001 0.002 13.211", "Ga 7.995 4.010 14.614", "As 8.004 6.013 16.031", "As 6.002 7.880 7.730", "Ga 7.831 4.026 8.948", "As 8.005 6.025 10.361", "Ga 1.994 2.025 11.780", "As 1.994 4.009 13.212", "Ga 3.989 0.003 14.614", "As 3.998 2.006 16.031", "As 6.001 4.060 7.341", "Ga 0.165 0.019 8.948", "As 8.005 2.018 10.361", "Ga 1.994 5.991 11.779", "As 1.994 0.001 13.181", "Ga 4.007 4.010 14.614", "As 3.998 6.013 16.031", "H 1.994 6.561 7.213", "H 1.994 4.654 6.445", "H 1.993 2.507 7.095", "H 6.002 6.513 7.095", "H 6.001 0.646 6.446", "H 6.001 2.552 7.217", "Ga 1.994 6.011 17.447", "As 1.994 0.003 18.863", "Ga 3.996 4.010 20.285", "As 3.994 6.013 21.703", "Ga 6.001 2.006 23.114", "As 6.001 4.010 24.529", "Ga 7.995 0.003 25.956", "As 7.990 2.006 27.374", "Ga 1.994 6.013 28.763", "As 1.994 0.003 30.169", "Ga 3.955 4.010 31.629", "Ga 1.994 2.009 17.448", "As 1.994 4.010 18.867", "Ga 3.994 0.003 20.285", "As 3.994 2.006 21.702", "Ga 6.001 6.014 23.114", "As 6.001 0.003 24.530", "Ga 7.995 4.010 25.956", "As 7.990 6.013 27.374", "Ga 1.994 2.006 28.763", "As 1.994 4.010 30.169", "Ga 3.955 0.003 31.629", "Ga 6.001 6.016 17.451", "As 6.001 0.003 18.871", "Ga 8.005 4.010 20.285", "As 8.007 6.013 21.703", "Ga 1.994 2.007 23.127", "As 1.994 4.010 24.548", "Ga 4.006 0.003 25.956", "As 4.012 2.006 27.374", "Ga 6.001 6.013 28.821", "As 6.001 0.003 30.251", "Ga 0.032 4.010 31.629", "Ga 6.001 2.004 17.450", "As 6.001 4.010 18.867", "Ga 8.007 0.003 20.285", "As 8.007 2.006 21.702", "Ga 1.994 6.013 23.127", "As 1.994 0.003 24.547", "Ga 4.006 4.010 25.956", "As 4.012 6.013 27.374", "Ga 6.001 2.006 28.821", "As 6.001 4.010 30.251", "Ga 0.032 0.003 31.629", "As 3.927 6.013 33.047", "Ga 6.000 2.006 34.329", "As 6.000 4.010 35.696", "Ga 7.819 0.003 37.338", "Pt 7.984 2.006 38.904", "Pt 6.000 2.006 40.954", "Pt 3.981 2.006 42.836", "Pt 3.919 0.003 40.898", "Pt 1.993 0.003 42.835", "Pt 1.993 0.002 38.725", "As 3.927 2.006 33.047", "Ga 6.000 6.013 34.329", "As 6.000 0.003 35.696", "Ga 7.819 4.010 37.338", "Pt 7.983 6.014 38.904", "Pt 6.000 6.013 40.954", "Pt 3.981 6.014 42.836", "Pt 3.919 4.010 40.898", "Pt 1.993 4.010 42.835", "Pt 1.993 4.011 38.725", "As 0.059 6.013 33.047", "Ga 1.993 2.006 34.605", "As 1.993 4.010 36.041", "Ga 4.181 0.003 37.338", "Pt 4.016 2.006 38.904", "Pt 1.993 2.006 40.847", "Pt 0.005 2.006 42.836", "Pt 0.067 0.003 40.898", "Pt 6.000 0.003 42.812", "Pt 6.000 0.003 39.110", "As 0.059 2.006 33.047", "Ga 1.993 6.013 34.606", "As 1.993 0.003 36.041", "Ga 4.181 4.010 37.338", "Pt 4.017 6.013 38.904", "Pt 1.993 6.013 40.847", "Pt 0.005 6.014 42.836", "Pt 0.067 4.010 40.898", "Pt 6.000 4.010 42.812", "Pt 6.000 4.010 39.110", "Pt 6.000 2.006 44.730", "Pt 4.005 2.006 46.669", "Pt 1.993 2.007 48.607", "Pt 8.002 2.007 50.527", "Pt 6.000 2.006 52.421", "Pt 3.997 2.006 54.340", "Pt 3.995 0.003 44.751", "Pt 1.993 0.003 46.679", "Pt 8.006 0.003 48.605", "Pt 6.000 0.003 50.523", "Pt 3.996 0.003 52.421", "Pt 1.993 0.003 54.340", "Pt 6.000 6.014 44.730", "Pt 4.005 6.014 46.669", "Pt 1.993 6.014 48.607", "Pt 8.002 6.014 50.527", "Pt 6.000 6.014 52.421", "Pt 3.997 6.014 54.340", "Pt 3.995 4.010 44.751", "Pt 1.993 4.010 46.679", "Pt 8.006 4.010 48.605", "Pt 6.000 4.010 50.523", "Pt 3.996 4.010 52.421", "Pt 1.993 4.010 54.340", "Pt 1.993 2.006 44.754", "Pt 7.995 2.006 46.669", "Pt 6.000 2.007 48.611", "Pt 3.997 2.007 50.527", "Pt 1.993 2.006 52.421", "Pt 8.004 2.006 54.340", "Pt 8.005 0.003 44.751", "Pt 6.000 0.003 46.675", "Pt 3.994 0.003 48.605", "Pt 1.993 0.003 50.526", "Pt 8.004 0.003 52.421", "Pt 6.000 0.003 54.340", "Pt 1.993 6.014 44.754", "Pt 7.995 6.014 46.669", "Pt 6.000 6.014 48.611", "Pt 3.997 6.014 50.527", "Pt 1.993 6.014 52.421", "Pt 8.004 6.014 54.340", "Pt 8.005 4.010 44.751", "Pt 6.000 4.010 46.675", "Pt 3.994 4.010 48.605", "Pt 1.993 4.010 50.526", "Pt 8.004 4.010 52.421", "Pt 6.000 4.010 54.340"], "doped": ["As 1.995 0.055 7.517", "Ga 4.171 4.026 9.124", "As 4.020 6.025 10.538", "Ga 6.029 1.985 11.955", "As 6.044 4.008 13.359", "Ga 0.047 0.003 14.792", "As 8.068 2.006 16.210", "As 1.994 3.874 7.906", "Ga 3.824 0.018 9.124", "As 4.020 2.016 10.537", "Ga 6.029 6.032 11.957", "As 6.044 0.002 13.389", "Ga 8.044 4.010 14.792", "As 8.068 6.014 16.210", "As 6.002 7.880 7.906", "Ga 7.831 4.026 9.124", "As 8.027 6.024 10.537", "Ga 2.022 2.025 11.957", "As 2.038 4.009 13.390", "Ga 4.037 0.003 14.792", "As 4.062 2.006 16.211", "As 6.001 4.060 7.518", "Ga 0.165 0.019 9.124", "As 8.028 2.019 10.538", "Ga 2.022 5.991 11.956", "As 2.037 0.001 13.359", "Ga 4.055 4.010 14.793", "As 4.062 6.014 16.211", "H 1.994 6.561 7.390", "H 1.994 4.654 6.622", "H 1.993 2.507 7.271", "H 6.002 6.513 7.272", "H 6.001 0.646 6.622", "H 6.001 2.552 7.394", "Ga 2.063 6.012 17.627", "As 2.078 0.003 19.045", "Ga 4.087 4.010 20.462", "As 4.100 6.011 21.882", "Ga 6.110 2.010 23.297", "As 6.125 4.010 24.720", "Ga 8.128 0.003 26.122", "As 8.140 1.995 27.549", "Ga 2.138 6.028 28.951", "As 2.153 0.003 30.390", "Ga 4.134 4.010 31.747", "Ga 2.063 2.008 17.628", "As 2.078 4.010 19.046", "Ga 4.084 0.003 20.467", "As 4.100 2.009 21.882", "Ga 6.110 6.010 23.297", "As 6.124 0.003 24.705", "Ga 8.128 4.010 26.144", "As 8.140 6.025 27.549", "Ga 2.138 1.992 28.951", "As 2.146 4.010 30.327", "Ga 4.139 0.003 31.827", "Ga 6.070 6.017 17.630", "As 6.086 0.003 19.053", "Ga 8.095 4.010 20.464", "As 8.113 6.010 21.885", "Ga 2.106 2.012 23.307", "As 2.125 4.010 24.738", "Ga 4.134 0.003 26.130", "As 4.157 1.991 27.565", "Ga 6.163 6.037 29.000", "As 6.201 0.003 30.478", "Ga 0.174 4.010 31.765", "Ga 6.070 2.003 17.630", "As 6.086 4.010 19.045", "Ga 8.097 0.003 20.470", "As 8.113 2.010 21.885", "Ga 2.106 6.009 23.307", "As 2.121 0.003 24.718", "Ga 4.140 4.010 26.159", "As 4.157 6.029 27.565", "Ga 6.163 1.983 29.000", "As 6.164 4.010 30.378", "Ga 0.228 0.003 31.915", "As 4.146 5.976 33.189", "Ga 6.172 2.069 34.546", "As 6.048 4.009 36.042", "Ga 7.833 0.002 37.420", "Pt 7.923 1.984 38.973", "Pt 5.911 2.064 40.914", "Pt 3.944 2.006 42.839", "Pt 3.863 0.003 40.886", "Pt 1.953 0.003 42.857", "Pt 1.975 0.003 38.736", "As 4.146 2.044 33.189", "Ga 6.172 5.952 34.547", "As 6.082 0.003 35.766", "Ga 8.001 4.008 37.522", "Pt 7.922 6.035 38.972", "Pt 5.912 5.956 40.914", "Pt 3.944 6.015 42.839", "Pt 3.933 4.010 40.889", "Pt 1.944 4.010 42.831", "Pt 1.921 4.010 39.001", "As 0.237 5.935 33.267", "Ga 2.243 2.251 34.743", "O 2.522 4.011 35.565", "Ga 4.204 0.003 37.340", "Pt 3.911 2.021 38.830", "Pt 1.946 1.989 40.903", "Pt -0.060 2.010 42.843", "Pt 0.004 0.003 40.940", "Pt 5.945 0.003 42.796", "Pt 5.939 0.003 39.147", "As 0.237 2.086 33.267", "Ga 2.243 5.771 34.743", "As 2.048 0.004 36.089", "Ga 3.640 4.010 37.235", "Pt 3.911 5.999 38.830", "Pt 1.946 6.032 40.903", "Pt -0.060 6.010 42.844", "Pt -0.096 4.010 40.913", "Pt 5.944 4.010 42.841", "Pt 5.812 4.011 38.780", "Pt 5.959 2.006 44.740", "Pt 3.975 2.005 46.676", "Pt 1.975 2.005 48.610", "Pt 7.994 2.007 50.527", "Pt 6.000 2.007 52.421", "Pt 3.997 2.007 54.340", "Pt 3.965 0.003 44.758", "Pt 1.966 0.003 46.681", "Pt 7.985 0.003 48.606", "Pt 5.991 0.003 50.524", "Pt 3.996 0.003 52.421", "Pt 1.993 0.003 54.340", "Pt 5.959 6.015 44.740", "Pt 3.975 6.016 46.676", "Pt 1.975 6.015 48.610", "Pt 7.994 6.014 50.527", "Pt 6.000 6.014 52.421", "Pt 3.997 6.014 54.340", "Pt 3.956 4.010 44.763", "Pt 1.965 4.010 46.679", "Pt 7.986 4.010 48.605", "Pt 5.992 4.010 50.528", "Pt 3.996 4.010 52.421", "Pt 1.993 4.010 54.340", "Pt 1.959 2.007 44.756", "Pt 7.970 2.004 46.672", "Pt 5.982 2.009 48.612", "Pt 3.988 2.007 50.528", "Pt 1.993 2.007 52.421", "Pt 8.004 2.007 54.340", "Pt 7.964 0.003 44.752", "Pt 5.974 0.003 46.677", "Pt 3.977 0.003 48.608", "Pt 1.983 0.003 50.527", "Pt 8.004 0.003 52.421", "Pt 6.000 0.003 54.340", "Pt 1.959 6.013 44.756", "Pt 7.970 6.016 46.672", "Pt 5.982 6.011 48.612", "Pt 3.988 6.014 50.528", "Pt 1.993 6.014 52.421", "Pt 8.004 6.014 54.340", "Pt 7.968 4.010 44.762", "Pt 5.971 4.010 46.681", "Pt 3.978 4.010 48.607", "Pt 1.984 4.010 50.524", "Pt 8.004 4.010 52.421", "Pt 6.000 4.010 54.340"]}, "notes_on_the_results": {"warnings": ["In r²SCAN a site about halfway to the interior of GaAs differs from the like site there by −0.12 eV, so that reference depends on its depth or its neighbours.", "In r²SCAN the segregation energy from GaAs changes by −0.21 eV at the lower density, so the main value isn't a lone dopant's."]}, "run_times": ["r²SCAN relaxation in our DFT code, 26 runs (166 atoms): 454 to 1,553 s each on 16 vCPUs (AMD EPYC).", "search of the dopant's sites with the learned potential PET-MAD (166 atoms): 295 s on 16 vCPUs (AMD EPYC).", "r²SCAN single point in our DFT code, 17 runs (166 to 332 atoms): 334 to 2,195 s each on 32 vCPUs (AMD EPYC).", "HSE06 single point in our DFT code, 5 runs (166 atoms): 458 to 561 s each on 32 vCPUs (AMD EPYC).", "r²SCAN single point in our DFT code, 10 runs (166 atoms): 158 to 220 s each on 16 vCPUs (AMD EPYC).", "run in our DFT code that needed a larger machine, 5 runs (166 atoms): 625 to 824 s each on 32 vCPUs (AMD EPYC).", "run in our DFT code that needed a larger machine, 2 runs (166 atoms): 490 to 640 s each on 60 vCPUs (AMD EPYC, Intel Xeon).", "HSE06 single point in our DFT code, 5 runs (166 atoms): 616 to 757 s each on 60 vCPUs (AMD EPYC, Intel Xeon).", "r²SCAN relaxation in our DFT code, 4 runs (332 atoms): 686 to 988 s each on 32 vCPUs (AMD EPYC).", "r²SCAN band edges of a bulk crystal in our DFT code, 2 runs (2 atoms): 5 to 7 s each on 16 vCPUs (AMD EPYC).", "HSE06 band edges of a bulk crystal in our DFT code (2 atoms): 8 s on 16 vCPUs (AMD EPYC)."]}